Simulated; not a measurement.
{"formula": "ZnTa2N4", "space_group": "Fd-3m", "property": "spin–orbit splittings at the band edges", "method": {"name": "r²SCAN with spin–orbit coupling", "program": "dft", "known_error": "In our tests on 11 semiconductors with no atom heavier than tellurium, r²SCAN's split-off energies were typically 5% under the measured ones (in Carrier and Wei, arXiv:cond-mat/0403409), while its gaps are usually too narrow, and its spin splittings have had only one test against measurement (Sakano et al., arXiv:1205.3005)."}, "notes": ["The bands, and so the gap, were made self-consistent with spin–orbit coupling, with no atom moved.", "The crystal has an inversion, which with time reversal keeps every level twofold, so no band's spins are split."], "structure": {"origin_choice": 2, "cell": {"a": 8.728}, "sites": [["Zn", "8a", 0.125, 0.125, 0.125], ["Ta", "16d", 0.5, 0.5, 0.5], ["N", "32e", 0.2609, 0.2609, 0.2609]], "relaxed_in": "r²SCAN", "starting_structure": "a calculated one from the Alexandria database"}, "values": {"r²SCAN_gap_without_the_coupling_eV": 0.56, "r²SCAN_gap_with_the_coupling_eV": 0.55, "valence_top_at": "Γ", "conduction_bottom_at": "Γ", "valence_split_off_energy_eV": 0.077, "valence_spin_splitting_meV": 0, "valence_spin_splitting_coefficient_α_eV_Å": 0, "conduction_spin_splitting_meV": 0, "conduction_spin_splitting_coefficient_α_eV_Å": 0}, "ground_state": {"method": "r²SCAN", "program": "dft", "energy_above_hull_meV_per_atom": 30, "magnetic_order": "none"}, "notes_on_the_results": {"notes": ["Without the coupling, the valence edge at Γ is a threefold level. With it, the edge there is fourfold, counting spins, and a twofold level lies 77 meV lower, which is the split-off energy.", "Without the coupling, the conduction edge isn't a threefold level that lies clear of the other bands, so it gets no split-off energy.", "The remaining notes are on the crystal's structure and ground state.", "At its size, the gap in r²SCAN is typically 20 to 40% too narrow, by our tests, and can be under half the real one."]}, "run_times": {"this_property": ["r²SCAN+SOC single point with band energies (14 atoms, 5×5×5 k-mesh, with a search for the band edges): 22 s on 16 vCPUs (AMD EPYC)."]}}